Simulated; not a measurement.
{"formula": "LaAcInN3", "space_group": "P2_1/m", "property": "electric field gradients and quadrupole couplings", "method": {"name": "r²SCAN", "program": "dft", "known_error": "In our tests on 74 crystals, 83 quadrupole couplings of various elements lay typically 10% from the measured ones, and within 25% four times in five, though small ones can be far off."}, "notes": ["The gradients are for atoms at rest. Vzz is the tensor's principal value of largest size. A coupling is the size of eQVzz/h, for the isotope's tabulated quadrupole moment Q (Stone, IAEA, INDC(NDS)-0833, 2021). A site's number counts its element's sites in the structure's order.", "Spin–orbit coupling is left out, which can move the gradients at and beside In. In our tests it moved some heavy elements' by next to nothing, and Bi's in Bi₂Se₃ by over half.", "We haven't compared a gradient at Ac with measurement, so the known error doesn't cover it.", "The remaining notes are on the crystal's structure and ground state.", "The gap in r²SCAN is typically 20 to 30% too narrow, by our tests."], "values": {"sites": {"La": {"Vzz_1e21_V_per_m2": -16.0, "asymmetry": 0.28, "isotope": "139La", "quadrupole_coupling_size_MHz": 79.9, "highest_NQR_line_MHz": 17.0}, "In": {"Vzz_1e21_V_per_m2": 9.55, "asymmetry": 0.59, "Vzz_axis": "towards a neighbouring N", "isotope": "115In", "quadrupole_coupling_size_MHz": 178, "highest_NQR_line_MHz": 28.9}, "Ac": {"Vzz_1e21_V_per_m2": 9.34, "asymmetry": 0.69}, "N1": {"Vzz_1e21_V_per_m2": 3.94, "asymmetry": 0.13, "isotope": "14N", "quadrupole_coupling_size_MHz": 1.95, "highest_NQR_line_MHz": 1.52}, "N2": {"Vzz_1e21_V_per_m2": -3.88, "asymmetry": 0.34, "isotope": "14N", "quadrupole_coupling_size_MHz": 1.92, "highest_NQR_line_MHz": 1.6}, "N3": {"Vzz_1e21_V_per_m2": 2.18, "asymmetry": 0.08, "isotope": "14N", "quadrupole_coupling_size_MHz": 1.08, "highest_NQR_line_MHz": 0.83}}}, "structure": {"cell": {"a": 6.279, "b": 3.614, "c": 9.186, "beta": 96.15}, "sites": [["La", "2e", 0.2435, 0.25, 0.4537], ["In", "2e", 0.8153, 0.25, 0.8429], ["Ac", "2e", 0.6838, 0.25, 0.1819], ["N", "2e", 0.0343, 0.25, 0.6726], ["N", "2e", 0.2609, 0.25, 0.034], ["N", "2e", 0.5329, 0.25, 0.6603]], "relaxed_in": "r²SCAN", "starting_structure": "a calculated one from the Alexandria database"}, "ground_state": {"method": "r²SCAN", "program": "dft", "energy_above_hull_meV_per_atom": 0, "magnetic_order": "none"}, "notes_on_the_results": {"notes": ["By Löwdin's projections, In's p orbital along the axis of Vzz holds 0.47 electrons, and the two across it 0.50 each on average. These counts move charge from anions to cations, so they compare only between sites with like neighbours, and to about 0.03 electron. In our tests an imbalance of under 0.2 electron followed the gradient poorly."]}, "run_times": {"this_property": ["r²SCAN single point with electric field gradients (12 atoms, 180 k-points): 12 s on 4 vCPUs (AMD EPYC).", "r²SCAN single point (12 atoms, 180 k-points): 17 s on 4 vCPUs (AMD EPYC).", "Together these used 1.9 vCPU-minutes."]}}